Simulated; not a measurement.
{"formula": "Ba3B2N4", "space_group": "P2_12_12_1", "property": "infrared spectrum", "method": {"name": "r²SCAN, from the harmonic vibrations at Γ and the Born charges", "program": "dft", "known_error": "In our tests of r²SCAN on 200 measured infrared and Raman lines of 41 crystals, half of the frequencies were within 1.6% and nine in ten within 7%, soft ones worst, but no intensity was compared with a measurement."}, "notes": ["By symmetry, the optical modes are 27A, seen in Raman spectra alone; and 26B1 + 26B2 + 26B3, seen in both Raman and infrared spectra.", "Only a few kinds of bond are examined in naming a mode's motion, so it may also stretch others.", "The lines are at their harmonic, transverse frequencies. Stability away from Γ wasn't calculated. Intensities are areas, averaged over directions and for a mole of the formula as it's written. A relative one has the largest as 100, and is null where symmetry forbids the line. Brackets give the direction of the field that is absorbed. Only the main shares of the kinetic energy are given.", "The remaining notes are on the crystal's structure and ground state.", "The gap in r²SCAN is typically 20 to 30% too narrow, by our tests."], "caution": "Some of these results are doubtful; see the notes after them.", "structure": {"cell": {"a": 4.261, "b": 11.063, "c": 14.795}, "sites": [["Ba", "4a", 0.0982, 0.1878, 0.386], ["Ba", "4a", 0.1488, 0.4628, 0.8296], ["Ba", "4a", 0.2263, 0.345, 0.093], ["B", "4a", 0.0952, 0.0002, 0.0209], ["B", "4a", 0.234, 0.1421, 0.7614], ["N", "4a", 0.0678, 0.3995, 0.4954], ["N", "4a", 0.0912, 0.2466, 0.7422], ["N", "4a", 0.148, 0.9662, 0.2839], ["N", "4a", 0.2142, 0.1112, 0.0367]], "relaxed_in": "r²SCAN", "starting_structure": "a measured one from the Crystallography Open Database"}, "values": {"infrared_active_lines": 78, "strongest_line_cm-1": 1682, "its_intensity_km_per_mol": 1660, "total_intensity_km_per_mol": 7154, "highest_polar_longitudinal_frequency_cm-1": 1749, "lines": [{"frequency_cm-1": 30, "symmetry": "B1 (∥ c)", "relative_intensity": 0, "raman_active": true, "kinetic_energy": "Ba 89%"}, {"frequency_cm-1": 37, "symmetry": "A", "relative_intensity": null, "raman_active": true, "kinetic_energy": "Ba 92%"}, {"frequency_cm-1": 44, "symmetry": "B2 (∥ b)", "relative_intensity": 0, "raman_active": true, "kinetic_energy": "Ba 91%"}, {"frequency_cm-1": 45, "symmetry": "A", "relative_intensity": null, "raman_active": true, "kinetic_energy": "Ba 84%"}, {"frequency_cm-1": 47, "symmetry": "B3 (∥ a)", "relative_intensity": 0, "raman_active": true, "kinetic_energy": "Ba 94%"}, {"frequency_cm-1": 51, "symmetry": "B1 (∥ c)", "relative_intensity": 0, "raman_active": true, "kinetic_energy": "Ba 92%"}, {"frequency_cm-1": 52, "symmetry": "A", "relative_intensity": null, "raman_active": true, "kinetic_energy": "Ba 95%"}, {"frequency_cm-1": 55, "symmetry": "B2 (∥ b)", "relative_intensity": 0, "raman_active": true, "kinetic_energy": "Ba 97%"}, {"frequency_cm-1": 62, "symmetry": "B1 (∥ c)", "relative_intensity": 0, "raman_active": true, "kinetic_energy": "Ba 93%"}, {"frequency_cm-1": 64, "symmetry": "B3 (∥ a)", "relative_intensity": 0, "raman_active": true, "kinetic_energy": "Ba 98%"}, {"frequency_cm-1": 65, "symmetry": "A", "relative_intensity": null, "raman_active": true, "kinetic_energy": "Ba 93%"}, {"frequency_cm-1": 67, "symmetry": "B2 (∥ b)", "relative_intensity": 0, "raman_active": true, "kinetic_energy": "Ba 95%"}, {"frequency_cm-1": 70, "symmetry": "B1 (∥ c)", "relative_intensity": 1, "raman_active": true, "kinetic_energy": "Ba 97%"}, {"frequency_cm-1": 71, "symmetry": "B2 (∥ b)", "relative_intensity": 0, "raman_active": true, "kinetic_energy": "Ba 91%"}, {"frequency_cm-1": 73, "symmetry": "A", "relative_intensity": null, "raman_active": true, "kinetic_energy": "Ba 92%"}, {"frequency_cm-1": 75, "symmetry": "A", "relative_intensity": null, "raman_active": true, "kinetic_energy": "Ba 93%"}, {"frequency_cm-1": 75, "symmetry": "B3 (∥ a)", "relative_intensity": 0, "raman_active": true, "kinetic_energy": "Ba 94%"}, {"frequency_cm-1": 79, "symmetry": "B1 (∥ c)", "relative_intensity": 0, "raman_active": true, "kinetic_energy": "Ba 94%"}, {"frequency_cm-1": 80, "symmetry": "B3 (∥ a)", "relative_intensity": 0, "raman_active": true, "kinetic_energy": "Ba 96%"}, {"frequency_cm-1": 86, "symmetry": "B2 (∥ b)", "relative_intensity": 0, "raman_active": true, "kinetic_energy": "Ba 93%"}, {"frequency_cm-1": 89, "symmetry": "B2 (∥ b)", "relative_intensity": 0, "raman_active": true, "kinetic_energy": "Ba 87%"}, {"frequency_cm-1": 92, "symmetry": "B1 (∥ c)", "relative_intensity": 0, "raman_active": true, "kinetic_energy": "Ba 88%"}, {"frequency_cm-1": 94, "symmetry": "A", "relative_intensity": null, "raman_active": true, "kinetic_energy": "Ba 95%"}, {"frequency_cm-1": 94, "symmetry": "B3 (∥ a)", "relative_intensity": 0, "raman_active": true, "kinetic_energy": "Ba 88%"}, {"frequency_cm-1": 95, "symmetry": "B2 (∥ b)", "relative_intensity": 0, "raman_active": true, "kinetic_energy": "Ba 90%"}, {"frequency_cm-1": 100, "symmetry": "B3 (∥ a)", "relative_intensity": 0, "raman_active": true, "kinetic_energy": "Ba 90%"}, {"frequency_cm-1": 104, "symmetry": "B1 (∥ c)", "relative_intensity": 0, "raman_active": true, "kinetic_energy": "Ba 86%"}, {"frequency_cm-1": 108, "symmetry": "A", "relative_intensity": null, "raman_active": true, "kinetic_energy": "Ba 79%, N 17%"}, {"frequency_cm-1": 109, "symmetry": "B3 (∥ a)", "relative_intensity": 2, "raman_active": true, "kinetic_energy": "Ba 94%"}, {"frequency_cm-1": 116, "symmetry": "B2 (∥ b)", "relative_intensity": 0, "raman_active": true, "kinetic_energy": "Ba 79%, N 18%"}, {"frequency_cm-1": 123, "symmetry": "B3 (∥ a)", "relative_intensity": 2, "raman_active": true, "kinetic_energy": "Ba 93%"}, {"frequency_cm-1": 128, "symmetry": "B1 (∥ c)", "relative_intensity": 0, "raman_active": true, "kinetic_energy": "Ba 93%"}, {"frequency_cm-1": 131, "symmetry": "B2 (∥ b)", "relative_intensity": 9, "raman_active": true, "kinetic_energy": "N 64%, Ba 21%, B 15%", "motion": "shifts BN₂ groups"}, {"frequency_cm-1": 136, "symmetry": "A", "relative_intensity": null, "raman_active": true, "kinetic_energy": "Ba 45%, N 44%"}, {"frequency_cm-1": 138, "symmetry": "B1 (∥ c)", "relative_intensity": 5, "raman_active": true, "kinetic_energy": "N 71%", "motion": "shifts BN₂ groups"}, {"frequency_cm-1": 141, "symmetry": "A", "relative_intensity": null, "raman_active": true, "kinetic_energy": "N 55%, Ba 37%"}, {"frequency_cm-1": 146, "symmetry": "B3 (∥ a)", "relative_intensity": 18, "raman_active": true, "kinetic_energy": "N 67%, Ba 20%"}, {"frequency_cm-1": 157, "symmetry": "A", "relative_intensity": null, "raman_active": true, "kinetic_energy": "Ba 50%, N 39%"}, {"frequency_cm-1": 159, "symmetry": "B2 (∥ b)", "relative_intensity": 2, "raman_active": true, "kinetic_energy": "N 64%, B 18%, Ba 18%", "motion": "shifts BN₂ groups"}, {"frequency_cm-1": 159, "symmetry": "B1 (∥ c)", "relative_intensity": 16, "raman_active": true, "kinetic_energy": "N 68%, B 18%", "motion": "shifts BN₂ groups"}, {"frequency_cm-1": 167, "symmetry": "B3 (∥ a)", "relative_intensity": 9, "raman_active": true, "kinetic_energy": "N 77%, B 18%", "motion": "shifts BN₂ groups"}, {"frequency_cm-1": 168, "symmetry": "A", "relative_intensity": null, "raman_active": true, "kinetic_energy": "N 77%", "motion": "shifts BN₂ groups"}, {"frequency_cm-1": 170, "symmetry": "B1 (∥ c)", "relative_intensity": 15, "raman_active": true, "kinetic_energy": "N 68%, B 19%", "motion": "shifts BN₂ groups"}, {"frequency_cm-1": 173, "symmetry": "B2 (∥ b)", "relative_intensity": 18, "raman_active": true, "kinetic_energy": "N 80%", "motion": "shifts BN₂ groups"}, {"frequency_cm-1": 177, "symmetry": "B2 (∥ b)", "relative_intensity": 13, "raman_active": true, "kinetic_energy": "N 79%"}, {"frequency_cm-1": 181, "symmetry": "A", "relative_intensity": null, "raman_active": true, "kinetic_energy": "N 81%"}, {"frequency_cm-1": 182, "symmetry": "B3 (∥ a)", "relative_intensity": 5, "raman_active": true, "kinetic_energy": "N 83%"}, {"frequency_cm-1": 183, "symmetry": "B1 (∥ c)", "relative_intensity": 0, "raman_active": true, "kinetic_energy": "N 89%", "motion": "turns BN₂ groups"}, {"frequency_cm-1": 186, "symmetry": "B3 (∥ a)", "relative_intensity": 2, "raman_active": true, "kinetic_energy": "N 91%", "motion": "turns BN₂ groups"}, {"frequency_cm-1": 191, "symmetry": "A", "relative_intensity": null, "raman_active": true, "kinetic_energy": "N 85%"}, {"frequency_cm-1": 197, "symmetry": "B1 (∥ c)", "relative_intensity": 6, "raman_active": true, "kinetic_energy": "N 83%", "motion": "shifts BN₂ groups"}, {"frequency_cm-1": 197, "symmetry": "B2 (∥ b)", "relative_intensity": 8, "raman_active": true, "kinetic_energy": "N 85%"}, {"frequency_cm-1": 200, "symmetry": "A", "relative_intensity": null, "raman_active": true, "kinetic_energy": "N 83%"}, {"frequency_cm-1": 206, "symmetry": "B3 (∥ a)", "relative_intensity": 3, "raman_active": true, "kinetic_energy": "N 84%"}, {"frequency_cm-1": 208, "symmetry": "B2 (∥ b)", "relative_intensity": 0, "raman_active": true, "kinetic_energy": "N 81%", "motion": "shifts BN₂ groups"}, {"frequency_cm-1": 210, "symmetry": "B3 (∥ a)", "relative_intensity": 0, "raman_active": true, "kinetic_energy": "N 84%"}, {"frequency_cm-1": 211, "symmetry": "A", "relative_intensity": null, "raman_active": true, "kinetic_energy": "N 88%", "motion": "turns BN₂ groups"}, {"frequency_cm-1": 218, "symmetry": "B1 (∥ c)", "relative_intensity": 2, "raman_active": true, "kinetic_energy": "N 89%", "motion": "turns BN₂ groups"}, {"frequency_cm-1": 229, "symmetry": "B3 (∥ a)", "relative_intensity": 12, "raman_active": true, "kinetic_energy": "N 86%", "motion": "turns BN₂ groups"}, {"frequency_cm-1": 232, "symmetry": "B1 (∥ c)", "relative_intensity": 11, "raman_active": true, "kinetic_energy": "N 76%", "motion": "shifts BN₂ groups"}, {"frequency_cm-1": 239, "symmetry": "B2 (∥ b)", "relative_intensity": 3, "raman_active": true, "kinetic_energy": "N 89%", "motion": "turns BN₂ groups"}, {"frequency_cm-1": 252, "symmetry": "A", "relative_intensity": null, "raman_active": true, "kinetic_energy": "N 81%"}, {"frequency_cm-1": 262, "symmetry": "B1 (∥ c)", "relative_intensity": 2, "raman_active": true, "kinetic_energy": "N 85%", "motion": "turns BN₂ groups"}, {"frequency_cm-1": 262, "symmetry": "B3 (∥ a)", "relative_intensity": 0, "raman_active": true, "kinetic_energy": "N 78%, B 19%", "motion": "shifts BN₂ groups"}, {"frequency_cm-1": 262, "symmetry": "A", "relative_intensity": null, "raman_active": true, "kinetic_energy": "N 87%"}, {"frequency_cm-1": 271, "symmetry": "B2 (∥ b)", "relative_intensity": 3, "raman_active": true, "kinetic_energy": "N 92%", "motion": "turns BN₂ groups"}, {"frequency_cm-1": 274, "symmetry": "B1 (∥ c)", "relative_intensity": 2, "raman_active": true, "kinetic_energy": "N 87%", "motion": "turns BN₂ groups"}, {"frequency_cm-1": 293, "symmetry": "B3 (∥ a)", "relative_intensity": 2, "raman_active": true, "kinetic_energy": "N 81%", "motion": "shifts BN₂ groups"}, {"frequency_cm-1": 294, "symmetry": "B2 (∥ b)", "relative_intensity": 0, "raman_active": true, "kinetic_energy": "N 84%"}, {"frequency_cm-1": 314, "symmetry": "A", "relative_intensity": null, "raman_active": true, "kinetic_energy": "N 84%"}, {"frequency_cm-1": 323, "symmetry": "B1 (∥ c)", "relative_intensity": 0, "raman_active": true, "kinetic_energy": "N 77%, B 22%", "motion": "shifts BN₂ groups"}, {"frequency_cm-1": 325, "symmetry": "B2 (∥ b)", "relative_intensity": 0, "raman_active": true, "kinetic_energy": "N 70%, B 19%", "motion": "shifts BN₂ groups"}, {"frequency_cm-1": 340, "symmetry": "B3 (∥ a)", "relative_intensity": 1, "raman_active": true, "kinetic_energy": "N 70%, B 21%", "motion": "shifts BN₂ groups"}, {"frequency_cm-1": 601, "symmetry": "B1 (∥ c)", "relative_intensity": 2, "raman_active": true, "kinetic_energy": "B 77%, N 23%", "motion": "bends BN₂ groups"}, {"frequency_cm-1": 601, "symmetry": "A", "relative_intensity": null, "raman_active": true, "kinetic_energy": "B 77%, N 23%", "motion": "bends BN₂ groups"}, {"frequency_cm-1": 602, "symmetry": "B2 (∥ b)", "relative_intensity": 0, "raman_active": true, "kinetic_energy": "B 77%, N 23%", "motion": "bends BN₂ groups"}, {"frequency_cm-1": 603, "symmetry": "B3 (∥ a)", "relative_intensity": 1, "raman_active": true, "kinetic_energy": "B 75%, N 25%", "motion": "bends BN₂ groups"}, {"frequency_cm-1": 620, "symmetry": "A", "relative_intensity": null, "raman_active": true, "kinetic_energy": "B 79%, N 21%", "motion": "turns BN₂ groups"}, {"frequency_cm-1": 620, "symmetry": "B1 (∥ c)", "relative_intensity": 2, "raman_active": true, "kinetic_energy": "B 78%, N 21%", "motion": "turns BN₂ groups"}, {"frequency_cm-1": 620, "symmetry": "B3 (∥ a)", "relative_intensity": 0, "raman_active": true, "kinetic_energy": "B 79%, N 21%", "motion": "turns BN₂ groups"}, {"frequency_cm-1": 622, "symmetry": "B2 (∥ b)", "relative_intensity": 0, "raman_active": true, "kinetic_energy": "B 79%, N 21%", "motion": "bends BN₂ groups"}, {"frequency_cm-1": 623, "symmetry": "A", "relative_intensity": null, "raman_active": true, "kinetic_energy": "B 79%, N 21%", "motion": "bends BN₂ groups"}, {"frequency_cm-1": 623, "symmetry": "B1 (∥ c)", "relative_intensity": 0, "raman_active": true, "kinetic_energy": "B 79%, N 21%", "motion": "bends BN₂ groups"}, {"frequency_cm-1": 623, "symmetry": "B3 (∥ a)", "relative_intensity": 2, "raman_active": true, "kinetic_energy": "B 78%, N 22%", "motion": "bends BN₂ groups"}, {"frequency_cm-1": 624, "symmetry": "B2 (∥ b)", "relative_intensity": 0, "raman_active": true, "kinetic_energy": "B 76%, N 23%", "motion": "turns BN₂ groups"}, {"frequency_cm-1": 636, "symmetry": "A", "relative_intensity": null, "raman_active": true, "kinetic_energy": "B 81%, N 18%", "motion": "turns BN₂ groups"}, {"frequency_cm-1": 636, "symmetry": "B2 (∥ b)", "relative_intensity": 0, "raman_active": true, "kinetic_energy": "B 81%, N 18%", "motion": "turns BN₂ groups"}, {"frequency_cm-1": 638, "symmetry": "B1 (∥ c)", "relative_intensity": 0, "raman_active": true, "kinetic_energy": "B 80%, N 20%", "motion": "turns BN₂ groups"}, {"frequency_cm-1": 639, "symmetry": "B3 (∥ a)", "relative_intensity": 0, "raman_active": true, "kinetic_energy": "B 79%, N 21%", "motion": "turns BN₂ groups"}, {"frequency_cm-1": 1050, "symmetry": "B3 (∥ a)", "relative_intensity": 0, "raman_active": true, "kinetic_energy": "N 99%", "motion": "stretches B–N symmetrically"}, {"frequency_cm-1": 1050, "symmetry": "A", "relative_intensity": null, "raman_active": true, "kinetic_energy": "N 99%", "motion": "stretches B–N symmetrically"}, {"frequency_cm-1": 1052, "symmetry": "B1 (∥ c)", "relative_intensity": 0, "raman_active": true, "kinetic_energy": "N 99%", "motion": "stretches B–N symmetrically"}, {"frequency_cm-1": 1053, "symmetry": "B2 (∥ b)", "relative_intensity": 0, "raman_active": true, "kinetic_energy": "N 99%", "motion": "stretches B–N symmetrically"}, {"frequency_cm-1": 1054, "symmetry": "B2 (∥ b)", "relative_intensity": 0, "raman_active": true, "kinetic_energy": "N 100%", "motion": "stretches B–N symmetrically"}, {"frequency_cm-1": 1054, "symmetry": "A", "relative_intensity": null, "raman_active": true, "kinetic_energy": "N 100%", "motion": "stretches B–N symmetrically"}, {"frequency_cm-1": 1054, "symmetry": "B3 (∥ a)", "relative_intensity": 0, "raman_active": true, "kinetic_energy": "N 99%", "motion": "stretches B–N symmetrically"}, {"frequency_cm-1": 1056, "symmetry": "B1 (∥ c)", "relative_intensity": 0, "raman_active": true, "kinetic_energy": "N 99%", "motion": "stretches B–N symmetrically"}, {"frequency_cm-1": 1681, "symmetry": "B1 (∥ c)", "relative_intensity": 3, "raman_active": true, "kinetic_energy": "B 72%, N 28%", "motion": "stretches B–N antisymmetrically"}, {"frequency_cm-1": 1682, "symmetry": "B2 (∥ b)", "relative_intensity": 100, "raman_active": true, "kinetic_energy": "B 72%, N 28%", "motion": "stretches B–N antisymmetrically"}, {"frequency_cm-1": 1695, "symmetry": "A", "relative_intensity": null, "raman_active": true, "kinetic_energy": "B 72%, N 28%", "motion": "stretches B–N antisymmetrically"}, {"frequency_cm-1": 1698, "symmetry": "B3 (∥ a)", "relative_intensity": 45, "raman_active": true, "kinetic_energy": "B 72%, N 28%", "motion": "stretches B–N antisymmetrically"}, {"frequency_cm-1": 1699, "symmetry": "B2 (∥ b)", "relative_intensity": 85, "raman_active": true, "kinetic_energy": "B 72%, N 28%", "motion": "stretches B–N antisymmetrically"}, {"frequency_cm-1": 1712, "symmetry": "A", "relative_intensity": null, "raman_active": true, "kinetic_energy": "B 71%, N 29%", "motion": "stretches B–N antisymmetrically"}, {"frequency_cm-1": 1731, "symmetry": "B1 (∥ c)", "relative_intensity": 4, "raman_active": true, "kinetic_energy": "B 71%, N 29%", "motion": "stretches B–N antisymmetrically"}, {"frequency_cm-1": 1742, "symmetry": "B3 (∥ a)", "relative_intensity": 0, "raman_active": true, "kinetic_energy": "B 70%, N 30%", "motion": "stretches B–N antisymmetrically"}]}, "ground_state": {"method": "r²SCAN", "program": "dft", "energy_above_hull_meV_per_atom": 0, "magnetic_order": "none"}, "notes_on_the_results": {"notes": ["The second strongest line, at 1699 cm⁻¹, is 85% as strong as the strongest, so a small error could make them change places.", "The Born charges, as means over directions and each element's atoms, are 2.64 for Ba, 0.76 for B and −2.36 for N. A line's dipole needn't follow from the mean Born charges, since their principal values run from −0.40 to 2.96 for B and from −3.49 to −1.73 for N."]}, "run_times": {"this_property": ["r²SCAN DFPT Γ-point phonons, permittivity and Born charges with their ground state (36 atoms, 12 k-points, further k-points of its own for the field's response): 8 s on one H100 GPU."]}}